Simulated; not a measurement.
{"formula": "MoZn", "space_group": "P2_1/m", "property": "optical response and colour of a metal", "method": {"name": "r²SCAN", "program": "dft", "known_error": "In our tests on 21 metals, its reflectance near 633 nm missed the measured one by 4 percentage points in the median, but by 19 to 28 in copper, TiN and AuAl₂, and in an earlier test by 38 in VN."}, "notes": ["The spectrum is that of independent particles, without local fields or spin–orbit coupling. The free electrons' damping isn't calculated, but taken as 0.1 eV. The transitions between bands are smeared by 0.1 eV, and their lifetimes, which would smooth peaks and dips, are left out.", "A reflectance is a flat surface's at normal incidence, and the colour is that of its mirror reflection in daylight. They and ε are means over polarisations. The film is free-standing and has that mean ε, and the sunlight is AM1.5G. The sphere is far smaller than the wavelength, and a value for a range is a mean over photon energy.", "The lowest plasmon is taken as the first energy at which ε₁ rises through zero with an ε₂ under 2, or under 5 if that zero is sharp. The strongest peak of energy loss can lie far higher. Over 8 eV ε₁ often grazes zero, so the plasmon can be many eV wide, and another zero could have counted. Its energy hasn't been tested against measurement."], "structure": {"cell": {"a": 2.711, "b": 4.327, "c": 5.056, "beta": 96.9}, "sites": [["Mo", "2e", 0.0935, 0.25, 0.3731], ["Zn", "2e", 0.4991, 0.25, 0.8749]], "relaxed_in": "r²SCAN", "starting_structure": "a calculated one from the Alexandria database"}, "values": {"unscreened_plasma_energy_of_free_electrons_eV": 4.36, "least_unscreened_plasma_energy_over_polarisations_eV": 3.77, "polarisation_of_plasmon_and_onset": "in the direction in which the crystal conducts best", "lowest_plasmon_eV": 18.55, "interband_onset_eV": null, "reflectance_percent": {"450 nm": 55, "550 nm": 56, "633 nm": 56, "650 nm": 56}, "permittivity_at_633_nm": {"ε1": 7.1, "ε2": 28}, "interband_ε2": {"0.5 eV": 51, "0.75 eV": 46, "1 eV": 35, "1.25 eV": 29, "1.5 eV": 27, "2 eV": 28, "3 eV": 24, "5 eV": 11}, "colour_CIELAB": {"L*": 80, "a*": 1, "b*": 1, "C*": 1}, "sunlight_absorbed_by_an_opaque_piece_percent": 41, "daylight_through_a_10_nm_film_percent": 16, "width_of_hyperbolic_range_eV": 0.0, "absorption_of_a_small_sphere_in_water_um2_per_um3": {"400 to 700 nm": 9.9, "700 to 1350 nm": 4.4}, "mean_interband_ε2_from_800_to_2500_nm": 37}, "ground_state": {"method": "r²SCAN", "program": "dft", "energy_above_hull_meV_per_atom": 98, "magnetic_order": "none"}, "notes_on_the_results": {"notes": ["The free electrons' plasma energy is 4.36 eV (4.7 along b, 4.6 at 27° from a and 3.8 at 20° from c). The plasmon is given for light polarised in the direction in which the crystal conducts best. That polarisation's ε₁ first rises through zero at 0.82 eV, but with an ε₂ of 46 that is too damped to count as a plasmon. The lowest zero that is sharp, or has little loss, is the plasmon at 18.55 eV.", "For light polarised in the direction in which the crystal conducts best, the ε₂ of the transitions between bands is already over 1 at 0.3 eV, the lowest energy that is looked at, so no onset is given. A clear window, in which it stays under 1 just above the plasmon, is looked for only where the plasmon lies under 5 eV.", "At 633 nm, depending on the polarisation, the reflectance runs from 54 to 60%, a contrast of 6 points.", "The absorption of a small sphere of it in water has no strong, clear peak between 0.5 and 5 eV, but rises to 50 μm² per μm³ by 5 eV. The sphere's plasmon needs ε₁ near −3.5 and a small ε₂.", "From 0.83 eV to 1.69 eV, ε₁ is negative for one polarisation and positive for another, and that is the widest of several such stretches. But to count as hyperbolic it has to be larger in size than ε₂ in both, and no such range is 0.05 eV wide. Within that stretch it comes nearest at 1.11 eV, where ε is −8.0 + 35i at 28° from c and 6.4 + 28i at 21° from a."]}, "run_times": {"this_property": ["r²SCAN single point with independent-particle optics (4 atoms, 1,008 k-points, 504-point k-mesh for the optics, 56 bands, k·p interpolation between the k-points): 50 s on 4 vCPUs (Intel Xeon)."]}}